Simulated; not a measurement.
{"formula": "Mg5VRh6", "space_group": "Cmmm", "property": "Bader charges", "method": {"name": "r²SCAN, with Bader's analysis of the density", "program": "our DFT code", "known_error": "In our tests on over 100 crystals, our DFT code's and VASP's mean charges of an element differed by 0.01 e in the median, and by about 0.3 e at most, in perchlorates, where our DFT code's match a calculation with all the electrons."}, "notes": ["Sites are numbered by element in the order of the structure's list, and are given only where an element's atoms differ by 0.05 e or more.", "A Bader charge is not an oxidation state: in a salt it's usually smaller, and in an alloy it also counts how the atoms share the space.", "Our own script averages the atoms' charges, and gives any maximum of the density on a bond between two like atoms of a non-metal or metalloid to those atoms.", "Electrons between the atoms, as in an electride, count as an atom's unless the density has a maximum there."], "values": {"mean_charges_e": {"Mg": 1.59, "V": 1.23, "Rh": -1.53}, "charges_of_unlike_sites_e": {"Rh1": -1.36, "Rh2": -1.61}, "mean_basin_volumes_Å3": {"Mg": 5.1, "V": 9.7, "Rh": 23.1}}, "structure": {"cell": {"a": 4.333, "b": 12.98, "c": 6.169}, "sites": [["Mg", "2a", 0, 0, 0], ["Mg", "4i", 0, 0.3327, 0], ["Mg", "4j", 0, 0.3293, 0.5], ["V", "2d", 0, 0, 0.5], ["Rh", "4l", 0, 0.5, 0.2642], ["Rh", "8n", 0, 0.1592, 0.2571]], "relaxed_in": "r²SCAN", "starting_structure": "a calculated one from the Alexandria database"}, "ground_state": {"method": "r²SCAN", "program": "our DFT code", "energy_above_hull_meV_per_atom": 0, "magnetic_order": "none"}, "run_times": {"this_property": ["Our DFT code, r²SCAN single point with Bader charges (12 atoms, 540 k-points): 20 s on 16 vCPUs (AMD EPYC)."]}}